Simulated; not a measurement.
{"formula": "Bi4Ti3O12", "space_group": "Cc", "property": "dielectric response", "method": {"name": "r²SCAN perturbation theory, at 0 K", "program": "dft", "known_error": "In our tests of r²SCAN on salts of Pb or Bi, without spin–orbit coupling, the static permittivity was typically 17% from the measured one and up to 68% (12 crystals), and no electronic permittivity under 10 was compared with a measurement."}, "notes": ["r²SCAN can greatly overstate the polar distortion of a salt of Pb or Bi, and the frequencies and the static permittivity may then be well off.", "The indices and the reflectance, at normal incidence, hold well below the gap and above the vibrations, and the polarisability is by Clausius and Mossotti's relation. A single permittivity is a mean over directions, and the single index and the reflectance follow from the mean electronic permittivity. The principal indices are listed lowest first, and the birefringence is their spread.", "Tensors have x along a and y in the plane of a and b, and a Born tensor is that of the atom at its site's listed position, with a row for each direction of the field. An element's sites are numbered in the structure's order.", "The listed frequencies are harmonic, at Γ and transverse, with each degenerate set given once. Stability away from Γ wasn't calculated.", "The static permittivity is for a cell that keeps its shape, so it leaves out any part from a piezoelectric strain.", "The remaining notes are on the crystal's structure and ground state.", "With spin–orbit coupling a gap in r²SCAN is usually too narrow, so it needn't be nearer the real one than the gap without."], "caution": "The crystal's structure or ground state is in some doubt; see the notes after the results.", "values": {"static_permittivity": 95.4, "electronic_permittivity": 6.25, "ionic_permittivity": 89.2, "refractive_index": 2.5, "principal_refractive_indices": [2.462, 2.479, 2.556], "birefringence": 0.094, "reflectance_below_the_gap": 0.184, "electronic_polarisability_Å3_per_formula_unit": 37.1, "static_permittivity_tensor": [[122, 0, 14.7], [0, 117, 0], [14.7, 0, 47.2]], "electronic_permittivity_tensor": [[6.07, 0, 0.02], [0, 6.53, 0], [0.02, 0, 6.14]], "born_charges_e": [{"site": "Bi1", "mean": 4.76, "tensor": [[4.67, 0.6, -0.6], [0.37, 4.78, 0.16], [-0.08, 0.17, 4.84]]}, {"site": "Bi2", "mean": 4.7, "tensor": [[4.38, -0.39, 0.58], [-0.27, 4.8, 0.06], [0.14, 0.02, 4.91]]}, {"site": "Bi3", "mean": 4.8, "tensor": [[4.67, 0.12, 0.21], [-0.17, 5.16, 0.05], [-0.06, -0.14, 4.56]]}, {"site": "Bi4", "mean": 4.93, "tensor": [[4.57, 0.2, -0.07], [0.08, 5.28, -0.25], [0.22, -0.21, 4.94]]}, {"site": "Ti1", "mean": 5.43, "tensor": [[5.51, 0.21, 0.46], [0.03, 5.59, -0.17], [0.19, 0.1, 5.2]]}, {"site": "Ti2", "mean": 5.85, "tensor": [[5.18, 0.45, 0.26], [-0.14, 6.76, 0.2], [0.08, -0.1, 5.6]]}, {"site": "Ti3", "mean": 5.63, "tensor": [[5.54, 0.25, -0.66], [0.21, 6.0, 0.3], [-0.25, -0.12, 5.35]]}, {"site": "O1", "mean": -2.95, "tensor": [[-2.74, -0.17, -0.09], [-0.49, -3.09, 0.05], [-0.07, 0.12, -3.0]]}, {"site": "O2", "mean": -2.86, "tensor": [[-2.69, -0.22, 0.02], [-0.42, -2.9, 0.11], [0.02, 0.06, -2.98]]}, {"site": "O3", "mean": -2.8, "tensor": [[-4.59, -0.51, -0.61], [-0.47, -1.86, 0.11], [-0.32, 0.12, -1.95]]}, {"site": "O4", "mean": -3.01, "tensor": [[-2.21, 0.71, 0.17], [0.61, -3.7, 1.25], [0.2, 1.43, -3.11]]}, {"site": "O5", "mean": -3.06, "tensor": [[-2.09, 0.36, -0.3], [0.53, -3.58, 0.81], [-0.22, 0.69, -3.49]]}, {"site": "O6", "mean": -3.03, "tensor": [[-3.42, 0.54, -0.53], [0.57, -2.85, -0.48], [-0.33, -0.49, -2.82]]}, {"site": "O7", "mean": -3.12, "tensor": [[-2.48, 0.48, -0.08], [0.61, -4.09, -1.51], [0.16, -1.47, -2.79]]}, {"site": "O8", "mean": -3.17, "tensor": [[-2.12, -0.36, -0.33], [-0.47, -3.83, -1.6], [-0.39, -1.41, -3.57]]}, {"site": "O9", "mean": -3.05, "tensor": [[-3.36, 0.32, 0.38], [0.38, -2.9, 0.52], [0.25, 0.68, -2.9]]}, {"site": "O10", "mean": -3.11, "tensor": [[-2.11, 0.39, 0.54], [0.48, -3.63, -0.86], [0.41, -0.73, -3.6]]}, {"site": "O11", "mean": -3.03, "tensor": [[-2.23, 0.67, -0.09], [0.48, -3.83, -1.43], [-0.35, -1.51, -3.03]]}, {"site": "O12", "mean": -2.92, "tensor": [[-4.48, -0.86, 0.73], [-0.82, -2.11, -0.2], [0.37, -0.25, -2.17]]}], "infrared_active_frequencies_cm-1": [23, 32, 43, 45, 49, 55, 57, 62, 66, 69, 72, 74, 76, 90, 92, 96, 100, 106, 109, 111, 119, 125, 135, 135, 141, 150, 154, 155, 158, 163, 173, 176, 177, 183, 188, 195, 195, 205, 212, 213, 216, 227, 227, 233, 244, 245, 250, 252, 255, 263, 264, 270, 270, 279, 287, 289, 292, 304, 307, 316, 316, 325, 331, 331, 334, 352, 354, 360, 361, 369, 369, 376, 386, 386, 388, 390, 398, 402, 405, 409, 418, 440, 441, 450, 459, 463, 466, 479, 485, 489, 494, 509, 513, 520, 524, 528, 545, 545, 559, 560, 568, 592, 610, 650, 659, 696, 776, 791, 800, 815, 860], "permittivity_that_each_adds": [11.9, 23.8, 8.99, 0.08, 0.48, 1.46, 0.06, 0.02, 0.07, 0.33, 0.28, 0.16, 0.02, 0.09, 3.41, 8.33, 2.71, 0.18, 0.99, 0.18, 0.38, 3.81, 1.31, 0.12, 0.45, 0.31, 0.01, 0.17, 0.78, 0.24, 0.83, 0.24, 0.02, 0.03, 0.0, 0.02, 0.0, 0.16, 0.04, 0.01, 0.0, 0.15, 0.08, 0.08, 4.36, 0.84, 0.51, 0.39, 1.18, 0.17, 0.47, 0.58, 0.3, 2.71, 0.02, 0.02, 0.03, 0.58, 0.01, 0.0, 0.34, 0.01, 0.1, 0.11, 0.12, 0.04, 0.01, 0.01, 1.18, 0.16, 0.01, 0.15, 0.0, 0.35, 0.03, 0.03, 0.07, 0.0, 0.01, 0.0, 0.0, 0.03, 0.03, 0.08, 0.01, 0.07, 0.0, 0.01, 0.0, 0.19, 0.0, 0.12, 0.11, 0.07, 0.01, 0.01, 0.01, 0.25, 0.02, 0.2, 0.05, 0.01, 0.05, 0.06, 0.02, 0.01, 0.0, 0.12, 0.0, 0.0, 0.02], "other_optical_frequencies_cm-1": [], "highest_polar_longitudinal_frequency_cm-1": 876}, "measured": ["Measured on Bi4Ti3O12 (phase not stated): refractive index 2.6725 (at 589 nm).", "Measured on Bi4Ti3O12 (phase not stated): refractive index 2.59 (single crystal).", "Measured on Bi4Ti3O12 (phase not stated): static permittivity 112 (298 K, at 1 kHz)."], "structure": {"cell": {"a": 33.182, "b": 5.397, "c": 5.457, "beta": 90.08}, "sites": [["Bi", "4a", 0, 0.2411, 0], ["Bi", "4a", 0.0768, 0.2506, 0.4926], ["Bi", "4a", 0.2231, 0.2552, 0.474], ["Bi", "4a", 0.3564, 0.2501, 0.4682], ["Ti", "4a", 0.161, 0.2487, 0.9239], ["Ti", "4a", 0.2917, 0.2468, 0.9266], ["Ti", "4a", 0.4182, 0.2478, 0.921], ["O", "4a", 0.0394, 0.4969, 0.2196], ["O", "4a", 0.0395, 0.0021, 0.7149], ["O", "4a", 0.1088, 0.2155, 0.9177], ["O", "4a", 0.1687, 0.4665, 0.6263], ["O", "4a", 0.1787, 0.0148, 0.1738], ["O", "4a", 0.234, 0.3142, 0.879], ["O", "4a", 0.2844, 0.0405, 0.6053], ["O", "4a", 0.3014, 0.4702, 0.1718], ["O", "4a", 0.3503, 0.1766, 0.8757], ["O", "4a", 0.4014, 0.4706, 0.1771], ["O", "4a", 0.4148, 0.0499, 0.6033], ["O", "4a", 0.471, 0.301, 0.9094]], "relaxed_in": "r²SCAN", "starting_structure": "a calculated one from the Materials Project"}, "ground_state": {"method": "r²SCAN", "program": "dft", "energy_above_hull_meV_per_atom": 0, "magnetic_order": "none"}, "notes_on_the_results": {"notes": ["Of the 89.2 that the ions add to the mean permittivity, 23.8 comes from the vibration at 32 cm⁻¹ (kinetic energy 73% Bi and 19% O), 11.9 from that at 23 cm⁻¹ (86% Bi) and 8.99 from that at 43 cm⁻¹ (78% Bi and 16% O). The polar vibrations' mean frequency, weighted by what each adds and taken over inverse squares, is 41 cm⁻¹.", "The lowest optical vibration's kinetic energy is 86% Bi, and the highest one's 74% O and 26% Ti.", "The remaining notes are on the crystal's structure and ground state.", "The ground state's band edges weren't searched for again with spin–orbit coupling, so its gap with that may be too wide.", "Without spin–orbit coupling, a wide gap in r²SCAN of an oxide of Bi is typically within about 10% of the measured edge of absorption."]}, "run_times": {"this_property": ["r²SCAN DFPT Γ-point phonons, permittivity and Born charges with their ground state (38 atoms, 30 k-points, further k-points of its own for the field's response): 6.5 min on 16 vCPUs (AMD EPYC).", "r²SCAN DFPT Γ-point phonons with their ground state (38 atoms, 120 k-points): 26 min on 16 vCPUs (AMD EPYC).", "Together these used 8.6 vCPU-hours."]}}